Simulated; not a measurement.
{"material": "amorphous Ta₆₁Zr₂₆N₁₃", "nominal_atomic_percent": {"N": 13.0, "Ta": 61.0, "Zr": 26.0}, "how_its_cells_were_made": "The learned potential PET-MAD-S 1.6 cooled 6 melts of about 100 atoms (starting temperature 4400 to 4500 K) at 99 to 300 K/ps, with its pressure corrected to DFT's, to 45% of their starting temperature, and then to 300 K in a few ps. VASP, in r²SCAN at one k-point, without spin, then relaxed each glass's atoms and volume at 0 K. Springs keep nitrogen atoms from pairing while a cell is hot, so a real melt might lose that nitrogen as gas. So fast a quench leaves more disorder than a real glass has, and the composition may really crystallise or unmix.", "cell": "Number 4 of 6. One cell's values scatter about the glass's.", "atoms_in_the_cell": {"N": 13, "Ta": 61, "Zr": 26}, "structure": {"method": "A learned potential's quench, relaxed in r²SCAN by VASP.", "cubic_cell_side_angstrom": 12.191, "positions_angstrom": {"N": [[12.15, 2.0, 4.31], [5.49, 2.22, 9.54], [8.22, 8.64, 12.12], [3.22, 2.52, 8.1], [1.69, 7.6, 7.05], [7.86, 11.11, 10.37], [11.84, 10.97, 6.84], [5.74, 3.59, 1.12], [1.96, 1.43, 1.9], [1.1, 1.34, 9.96], [7.19, 6.01, 8.93], [3.59, 5.78, 10.55], [5.74, 9.64, 7.21]], "Ta": [[10.37, 3.4, 8.25], [7.26, 1.11, 4.78], [2.53, 1.2, 6.65], [1.61, 8.73, 1.2], [2.83, 11.18, 4.9], [9.36, 8.11, 6.49], [5.73, 2.43, 11.56], [4.98, 11.6, 6.96], [2.74, 8.8, 3.71], [7.63, 4.52, 0.44], [12.09, 10.62, 0.62], [9.49, 10.09, 11.2], [2.48, 11.52, 2.11], [0.27, 11.43, 10.25], [2.64, 10.44, 11.34], [1.73, 8.7, 8.89], [6.5, 7.74, 7.65], [1.79, 6.45, 5.31], [10.22, 5.31, 5.46], [5.46, 11.33, 3.01], [4.43, 9.58, 9.06], [5.36, 2.22, 7.42], [6.77, 1.92, 2.12], [4.89, 11.95, 0.24], [5.83, 5.08, 7.38], [7.64, 0.04, 0.03], [1.24, 3.29, 8.72], [8.73, 2.56, 11.35], [5.97, 5.1, 2.64], [5.6, 3.66, 4.83], [9.4, 2.15, 1.81], [8.38, 3.84, 3.67], [5.65, 6.31, 10.22], [2.92, 4.57, 3.34], [4.55, 6.3, 5.04], [4.17, 4.87, 0.27], [3.45, 7.7, 11.4], [8.02, 3.45, 6.43], [7.47, 9.77, 1.63], [4.57, 1.14, 4.65], [0.07, 10.21, 3.29], [1.79, 0.89, 12.01], [10.59, 4.54, 1.04], [6.07, 8.04, 3.37], [3.78, 6.87, 2.15], [7.98, 0.66, 7.23], [9.24, 8.82, 3.82], [7.25, 3.64, 9.27], [7.42, 6.17, 5.19], [8.86, 5.73, 7.8], [2.02, 2.06, 3.97], [0.22, 12.18, 5.21], [9.85, 10.92, 6.01], [7.73, 10.18, 8.3], [1.79, 10.99, 7.62], [0.55, 9.11, 5.98], [0.24, 3.05, 6.21], [1.51, 3.42, 1.15], [10.43, 0.36, 0.05], [8.91, 6.27, 2.8], [4.49, 9.41, 1.28]], "Zr": [[9.37, 11.6, 2.86], [10.09, 1.77, 5.07], [6.61, 7.15, 0.63], [11.83, 4.11, 3.52], [6.39, 9.51, 11.0], [9.41, 0.37, 9.6], [10.07, 7.9, 0.96], [4.06, 2.19, 1.84], [8.5, 7.51, 10.1], [1.39, 5.41, 10.66], [3.25, 6.45, 8.29], [10.97, 9.67, 8.45], [4.05, 3.88, 9.59], [11.73, 2.5, 10.98], [6.27, 0.22, 9.6], [12.04, 1.05, 2.33], [11.91, 0.8, 8.01], [7.0, 10.02, 5.32], [0.94, 6.08, 1.35], [3.04, 4.04, 6.41], [12.09, 6.25, 7.82], [12.08, 8.15, 10.94], [10.29, 5.18, 10.59], [3.19, 0.72, 9.42], [11.81, 7.37, 3.74], [3.72, 8.78, 6.4]]}}, "density": {"method": "The volume that VASP's r²SCAN gave after the learned potential's quench.", "known_error": "Against 31 measured amorphous metals it was 3% high on average, and its root-mean-square error in a change was 9%.", "g_per_cm3": 12.5}, "resistivity": {"method": "Calculated by the Kubo–Greenwood formula, in r²SCAN without spin, by our plane-wave PAW DFT code, at 500 eV on a shifted 3×3×3 mesh. The formula's delta function is broadened to a half-width of 0.1 eV at 1/e of its height. The conductivity is averaged over the axes. The structure is VASP's relaxed one, with no thermal motion, so the temperature enters only by the Fermi function. Spin–orbit coupling, localisation beyond the cell, and a real sample's impurities, voids and surfaces are left out.", "known_error": "It narrowly missed our bar on 93 measured amorphous metals with under 40% of Mn, Fe and Co. It was about 10% low on average, and the root-mean-square error of the logarithm was 26% (32% among films), against 53% for one constant. By a split made afterwards, the 71 that are based on transition metals give 21% against 28%, with 83% of clearly different pairs in the right order, where our bar is 85%. All ten that measure over 300 µΩ cm came out at 0.4 to 0.7 of that. Only one of the 93 held nitrogen, and none was a boride or phosphide of an early transition metal.", "cautions": ["Some of these results are doubtful; see the notes after them."], "at_300_k_microohm_cm": 187.0, "at_other_broadenings_microohm_cm": {"0.05 eV": 188.0, "0.2 eV": 174.0, "0.4 eV": 163.0}, "notes_on_the_results": {"cautions": ["In this cell, the program found no broadening at which the conductivity is level at 300 K.", "Among the checked alloys that were calculated at 100 to 200 µΩ cm, one constant did as well as this method (22%), so a small difference from another such alloy may not be real."]}}, "density_of_states": {"method": "Our sums over the same levels, in r²SCAN without spin, by our plane-wave PAW DFT code, each broadened by exp(−x²/s²) with s = 0.15 eV, and counting both spins.", "known_error": "It wasn't checked against measurements. A measured Sommerfeld coefficient is larger than the bare one, by the electrons' coupling to vibrations and spins.", "at_the_fermi_level_per_ev_and_atom": 0.72}, "run_times": ["r²SCAN ground state and Kubo–Greenwood sums in our DFT code (100 atoms): 352 s on 16 vCPUs (AMD EPYC)."]}